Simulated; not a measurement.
{"formula": "Ti4Cu2In5", "space_group": "P2/m", "property": "magnetic ground state among collinear orders", "method": {"name": "r²SCAN", "program": "dft", "known_error": "On metals with no moment on V to Ni or in an f shell in our tests, it told rightly whether a magnet has a net moment or is an antiferromagnet in 4 of 7, gave moments to 7 of 18 that have no magnetic order, and made weak magnets' moments several times too large. Its competing phases and elements may have used any of our builds. Put on one zero, their energies agreed within 0.13 meV per atom in nine of ten, but about one magnetic run in fifty ended in another state."}, "notes": ["The moments are spins alone, and a site's is that within a sphere whose radius is about 0.4 of its atom's shortest bond.", "A label such as Ti1 counts that element's sites, in the structure's order.", "r²SCAN can give a metal moments that are too large, or that the real one lacks, and can choose the wrong order."], "caution": "Some of these results are doubtful; see the notes after them.", "structure": {"cell": {"a": 7.317, "b": 3.073, "c": 8.986, "beta": 94.08}, "sites": [["Ti", "2m", 0.2876, 0, 0.5668], ["Ti", "2m", 0.3078, 0, 0.1464], ["Cu", "2n", 0.4257, 0.5, 0.3707], ["In", "1b", 0, 0.5, 0], ["In", "2n", 0.0425, 0.5, 0.3333], ["In", "2n", 0.3497, 0.5, 0.8589]], "relaxed_in": "r²SCAN", "starting_structure": "a calculated one from the Alexandria database"}, "values": {"magnetic_order": "antiferromagnetic", "kind_of_order_is_decided_in_this_method": true, "net_moment_μB_per_formula_unit": 0.0, "site_moments_μB": {"Ti1": [0.66, -0.66], "Ti2": [0.05, -0.05]}, "list_of_orders": [{"order": "the ground state's order (spins opposed in none of the Ti1–Ti1 pairs at 3.07 Å, all at 3.41 Å and all at 4.27 Å)", "energy_meV_per_magnetic_atom": -8.4}, {"order": "spins opposed in none of the Ti1–Ti1 pairs at 3.07 Å, none at 3.41 Å and all at 4.27 Å", "energy_meV_per_magnetic_atom": -4.5}, {"order": "parallel spins", "energy_meV_per_magnetic_atom": 0}, {"order": "spins opposed in all of the Ti1–Ti1 pairs at 3.07 Å, none at 3.41 Å and all at 4.27 Å (0.2 μB on only half of the Ti)", "energy_meV_per_magnetic_atom": 49}]}, "ground_state": {"method": "r²SCAN", "program": "dft", "energy_above_hull_meV_per_atom": 41}, "notes_on_the_results": {"notes": ["By their coarse meshes of k-points, the list's energies can be several meV off.", "Spins are parallel out to 3.07 Å, and opposed in all of the Ti1–Ti1 pairs at 3.41 Å and in all at 4.29 Å. The spins form alternating (100) layers, 3.1 to 4.2 Å apart.", "This is the lowest state found from 20 collinear starts. The list's distances and energies, per magnetic atom, are from rougher runs with fewer k-points, on the structure relaxed from parallel spins. With the two compared states relaxed and with the full k-points, this state lies 9.2 meV per magnetic atom below parallel spins. The list leaves out further states, from +0.8 up. The atoms that count as magnetic here are half of the Ti."]}}